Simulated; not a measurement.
{"formula": "TeI", "space_group": "C2/m", "property": "Seebeck coefficient against doping and temperature", "of": {"carriers": "holes"}, "method": {"name": "Boltzmann equation at a constant relaxation time, on r²SCAN's bands with spin–orbit coupling and without rVV10", "program": "The DFT code and BoltzTraP2 26.3.1", "known_error": "In our tests on 18 doped crystals with gaps under 1 eV in r²SCAN, it missed 76 measured coefficients by 24 μV/K in the median, and nine in ten by under 100. Our checks add no k-points between the lines that a note describes, so a value can occasionally be off by several times what they show, above all where many bands cross near an edge, as in a supercell."}, "notes": ["Each mass is that of one parabolic band with as many holes and the same conductivity or Seebeck coefficient. Those are of the holes alone, and count the undoped crystal's own among them.", "The values without an axis are for grains of all orientations side by side. In so low a symmetry the axes are the conductivity's principal ones, which are found anew at each doping and temperature.", "While one sign of carrier conducts, the coefficient depends on how the relaxation time changes with energy, and not on its length. The second set of values has scattering in proportion to the density of states, which in doped crystals missed measurements by more, nearly always falling short, and sometimes had the wrong sign.", "The highest power factor is sought among the dopings of 10¹⁷ to 10²¹ per cm³ that give the coefficient the carriers' own sign, and leave the Fermi level within 0.5 eV of the gap.", "Doping only moves the Fermi level in the static crystal's bands, which is crude at 10²¹ per cm³. Phonon drag and polarons are left out, and whether the crystal can be so doped or so heated isn't calculated.", "The remaining notes are on the crystal's structure and ground state.", "With spin–orbit coupling a gap in r²SCAN+rVV10 is usually too narrow, so it needn't be nearer the real one than the gap without."], "caution": "Some of these results are doubtful; see the notes after them.", "values": {"net_doping_per_cm3": [1e+18, 1e+19, 1e+20, 1e+21], "seebeck_coefficient_microvolt_per_K": {"300 K": [593, 395, 204, 64], "600 K": [626, 483, 288, 114], "900 K": [-220, 351, 335, 151]}, "seebeck_coefficient_with_scattering_by_density_of_states_microvolt_per_K": {"300 K": [557, 359, 164, 12], "600 K": [453, 426, 231, 58], "900 K": [-427, 15, 272, 98]}, "seebeck_coefficient_by_axis_microvolt_per_K": {"best conducting": {"300 K": [585, 387, 194, 57], "600 K": [649, 469, 274, 144], "900 K": [-360, 246, 366, 182]}, "second": {"300 K": [591, 393, 200, 83], "600 K": [590, 514, 320, 99], "900 K": [-160, 438, 318, 132]}, "third": {"300 K": [609, 412, 223, 48], "600 K": [638, 468, 272, 88], "900 K": [536, 420, 311, 120]}}, "conductivity_over_relaxation_time_1e18_per_ohm_m_s": {"300 K": [0.021, 0.21, 2.0, 16], "600 K": [0.018, 0.17, 1.7, 14], "900 K": [0.13, 0.17, 1.4, 11]}, "conductivity_over_relaxation_time_by_axis_1e18_per_ohm_m_s": {"best conducting": {"300 K": [0.028, 0.28, 2.6, 18], "600 K": [0.021, 0.21, 2.0, 16], "900 K": [0.26, 0.22, 1.6, 15]}, "second": {"300 K": [0.018, 0.18, 1.7, 18], "600 K": [0.018, 0.17, 1.7, 15], "900 K": [0.11, 0.17, 1.5, 12]}, "third": {"300 K": [0.016, 0.16, 1.7, 12], "600 K": [0.014, 0.14, 1.3, 9.6], "900 K": [0.039, 0.12, 0.98, 7.5]}}, "undoped_seebeck_coefficient_microvolt_per_K": {"600 K": -399, "900 K": -301}, "undoped_seebeck_coefficient_with_scattering_by_density_of_states_microvolt_per_K": {"600 K": -625, "900 K": -442}, "undoped_seebeck_coefficient_by_axis_microvolt_per_K": {"best conducting": {"600 K": -583, "900 K": -409}, "second": {"600 K": -312, "900 K": -255}, "third": {"600 K": 732, "900 K": 532}}, "undoped_conductivity_over_relaxation_time_1e18_per_ohm_m_s": {"600 K": 0.0077, "900 K": 0.15}, "undoped_conductivity_over_relaxation_time_by_axis_1e18_per_ohm_m_s": {"best conducting": {"600 K": 0.015, "900 K": 0.3}, "second": {"600 K": 0.0064, "900 K": 0.12}, "third": {"600 K": 0.0019, "900 K": 0.032}}, "undoped_carriers_of_each_sign_per_cm3": {"600 K": 1e+17, "900 K": 2.2e+18}, "fermi_level_below_the_valence_band_top_eV": {"300 K": [-0.12, -0.06, 0.01, 0.14], "600 K": [-0.29, -0.17, -0.05, 0.11], "900 K": [-0.42, -0.31, -0.13, 0.08]}, "conductivity_mass_in_electron_masses": {"300 K": [1.4, 1.4, 1.4, 1.7], "600 K": [1.6, 1.6, 1.7, 2.1], "900 K": [2.0, 2.0, 2.1, 2.5]}, "seebeck_mass_in_electron_masses": {"300 K": [2.2, 2.2, 2.1, 2.2], "600 K": [2.2, 2.2, 2.2, 2.1], "900 K": [2.1, 2.1, 2.1, 2.1]}, "highest_power_factor_over_relaxation_time_1e10_W_per_m_K2_s": {"300 K": 9.2, "600 K": 20, "900 K": 27}, "doping_at_that_power_factor_per_cm3": {"300 K": 2e+20, "600 K": 5e+20, "900 K": 7e+20}, "seebeck_coefficient_at_that_power_factor_microvolt_per_K": {"300 K": 140, "600 K": 164, "900 K": 177}, "gap_of_these_bands_eV": 0.76}, "structure": {"cell": {"a": 15.622, "b": 4.199, "c": 12.144, "beta": 128.93}, "sites": [["Te", "4i", 0.0813, 0, 0.3433], ["Te", "4i", 0.302, 0, 0.6833], ["I", "4i", 0.1049, 0, 0.9403], ["I", "4i", 0.3431, 0, 0.3122]], "relaxed_in": "r²SCAN+rVV10", "starting_structure": "a measured one from the Crystallography Open Database"}, "ground_state": {"method": "r²SCAN+rVV10", "program": "dft", "energy_above_hull_meV_per_atom": 0, "magnetic_order": "none"}, "notes_on_the_results": {"notes": ["The undoped crystal's own electrons and holes change the coefficient by 10 μV/K or more up to 10¹⁸ per cm³ at 600 K and up to 10¹⁹ at 900 K, and the second set's often at heavier doping and lower temperature too. Those values, of which some even have their sign reversed, hang on the gap, and on giving electrons and holes the same relaxation time. r²SCAN usually makes a gap too narrow.", "The bands have a gap of 0.76 eV, against a gap of 0.93 eV without spin–orbit coupling.", "Within 0.3 eV of their top, the valence bands have maxima at a point near k = (0.01, 0.05, −0.34) (one valley), at the zone-boundary point k = (0, 0, 0.5) (one valley, 0.07 eV lower) and at a point near k = (0.42, 0, −0.15) (2 valleys, 0.29 eV lower). Here k is in the reciprocal axes of the conventional cell. Valleys with a barrier of under 15 meV between them count as one. Where two bands cross, the interpolation can make the crossing look like a valley.", "The sums count the calculated bands' states within 1.2 eV of the band edges, with BoltzTraP2's limit on the Fermi function's argument (fd._FD_XMAX) set to 60. For the second set, our script finds the mean squared velocity at each energy in bins of 0.005 meV, on up to eight randomly shifted k-meshes.", "BoltzTraP2 interpolated the bands from 693 k-points that symmetry leaves distinct, and misses further points near the edges by about 1 meV. The crystal's lattice planes lie up to 9.4 Å apart, so each k-point near a band edge was put on a line of 12 across the zone, at right angles to those planes. As a check, the sums were repeated with lines of half as many, and with a Fourier series that is smoother from one line to the next, each time with other random shifts. That changes the given tables of Seebeck coefficients and conductivities by 3% or less, with a coefficient's size taken as at least 86 μV/K and at most 500.", "The undoped values hang on the gap, and the coefficient above all on the assumption that electrons and holes have the same relaxation time. At 300 K so few carriers cross the gap that they aren't given.", "The remaining notes are on the crystal's structure and ground state.", "At its size, the gap in r²SCAN+rVV10 is typically 20 to 40% too narrow, by our tests, and can be under half the real one."]}, "run_times": {"this_property": ["r²SCAN single point, 2 runs (8 atoms): 9 s (36 k-points) and 14 s (120 k-points) on 4 vCPUs (Intel Xeon).", "r²SCAN single point with band energies, 3 runs (8 atoms, 81 k-points): from 13 s (bands at 15 k-points) to 37 s (bands at 133 k-points) on 4 vCPUs (Intel Xeon 6975P-C), summing to 66 s.", "r²SCAN+SOC single point with band energies, 4 runs (8 atoms, 81 k-points): from 19 s (bands at 40 k-points) to 59 s (bands at 152 k-points) on 16 vCPUs (AMD EPYC), summing to 2.4 min.", "r²SCAN+SOC single point with band energies, 2 runs (8 atoms, 81 k-points): 57 s (bands at 186 k-points) and 77 s (bands at 187 k-points) on 16 vCPUs (Intel Xeon).", "BoltzTraP2, band interpolation and Boltzmann transport, 3 runs (8 atoms, 12 bands): from 35 s (693 irreducible k-points) to 48 s (519 irreducible k-points) on 4 vCPUs (AMD EPYC), summing to 2.1 min.", "BoltzTraP2, band interpolation and search for valleys (8 atoms, 12 bands, 326 irreducible k-points): 11 s on 4 vCPUs (Intel Xeon).", "Together these used 88 vCPU-minutes."]}}